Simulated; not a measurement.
{"formula": "Sc2O3", "space_group": "Ia-3", "property": "relaxed structure and ground state", "method": {"name": "PBEsol", "program": "VASP 6.6.1", "in_general": "The crystal is relaxed with density functional theory in VASP, a plane-wave PAW code, using PBEsol, a GGA functional, with spin. DFT starts from a learned potential's guess (PET-MAD or PET-OMat) where that lies near the starting structure, and from the starting structure too where the guess goes far. A few collinear magnetic orders are tried wherever a moment survives, and the relaxation keeps the starting symmetry unless such an order lowers it. All this is at 0 K, for perfectly ordered crystals, without zero-point energy, spin–orbit coupling, a Hubbard U or long-range dispersion forces. VASP gives the energies, forces and stresses, and our own optimiser moves the atoms and the cell, with the stress corrected for the finite cutoff."}, "values": {"volume_Å3_per_atom": 11.72, "density_g_per_cm3": 3.91, "formation_energy_eV_per_atom": -3.654, "band_gap_eV": 3.86, "least_direct_gap_eV": 3.86, "magnetic_order": "none"}, "structure": {"cell": {"a": 9.787}, "sites": [["Sc", "8a", 0, 0, 0], ["Sc", "24d", 0.2863, 0, 0.25], ["O", "48e", 0.0955, 0.1415, 0.6311]], "relaxed_in": "PBEsol", "starting_structure": "a measured one from the Crystallography Open Database", "before_relaxation": {"space_group": "Ia-3", "cell": {"a": 9.835}, "sites": [["Sc", "8a", 0, 0, 0], ["Sc", "24d", 0.2849, 0, 0.25], ["O", "48e", 0.0954, 0.1412, 0.6313]]}}, "measured": ["Measured at an unlisted temperature: a = 9.835 Å (Crystal Growth & Design, 2010; COD 4501808). The relaxed volume is 1.5% smaller. In the measured cell, the relaxed fractional coordinates put every atom within 0.02 Å of its measured place."], "notes_on_the_results": {"notes": ["Relaxed Sc₂O₃: space group Ia-3, 40 atoms in the primitive cell, 11.72 Å³ per atom, 3.91 g/cm³", "Neighbours: Sc1 has 6 O at 2.11 Å [ScO₆ octahedron, angles 81 to 99°]. Sc2 has 6 O (2 at 2.08, 2 at 2.10 and 2 at 2.15 Å). O has 4 Sc at 2.08 to 2.15 Å. The shortest Sc–Sc distance is 3.22 Å.", "Formation energy: −3.654 eV per atom, from hcp Sc (space group P6_3/mmc) and O₂ molecules.", "Magnetism: no moments survive from a start with parallel spins.", "Band gap (PBEsol): 3.86 eV, direct, at Γ."]}, "run_times": {"this_calculation": ["The learned potential PET-MAD, first guess at the structure, which DFT may not use (40 atoms): 12 s on 4 vCPUs (AMD EPYC).", "VASP, PBEsol single point, 2 runs (40 atoms): 2.6 min (3×3×3 k-mesh, spin-polarised, light settings) and 2.7 min (4×4×4 k-mesh) on 32 vCPUs (Intel Xeon).", "The learned potential PET-OMat, finite-difference Hessian to precondition DFT's relaxation (40 atoms): 13 s on 4 vCPUs (AMD EPYC).", "VASP, PBEsol relaxation (40 atoms, 3×3×3 k-mesh, 3 steps): 3.6 min on 32 vCPUs (AMD EPYC).", "VASP, PBEsol single point with band energies (40 atoms, 3×3×3 k-mesh, bands at 27 k-points): 7.0 min on 32 vCPUs (Intel Xeon).", "Together these used 8.4 vCPU-hours."]}}